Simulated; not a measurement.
{"subject": "A step of wet etching: the Ga–O bond of Ga(OH)₂(H₂O)–OZn(OH)(H₂O)₂, attacked in water by HCl, with 3 further water molecules", "context": "The cluster is a free molecule that stands for one site of an oxide of In, Ga, Zn or Sn, such as IGZO or ITO, with no lattice to hold it. A metal starts with at most four neighbours here, fewer than it has in many solids, and so may react far more easily than its film. Its levels include its uptake of water, which is taken to be fast, so they aren't like for like with a nonmetal's. It can take up only the case's own few waters, which it shares with any second metal, so it may still have too few. The etchant is met in hydrochloric acid and the SC-2 clean. Clusters and etchants are crossed systematically, so this needn't be a workable etch, and one step's rate isn't a film's etch rate.", "cluster_smiles": "[OH][Zn](<-[OH2])(<-[OH2])[O:2][Ga:1]([OH])([OH])<-[OH2]", "etchant_smiles": "[ClH:3]", "numbered_atoms": "1 is the centre, 2 leaves it, and 3 or an atom like it attacks. Protons on N, O, S and halogens are free to move, so the names are of the starting forms.", "total_charge": 0, "method": {"search": "A learned potential (OrbMol-v2), with a correction for the solvent that we fitted to DFT, searched at random for the complexes, intermediates and saddles, with protons passing directly or by way of the other molecules. It kept only paths on which the named etchant breaks the named bond, though a water may bind the centre too, and which leave the cluster's other bonds whole. So an attack by another of the molecules, on another bond or on a capping group may be faster. It also left out structures with a further bridge to a metal, which can be much lower. Most of that search ran on a quicker network that we taught to copy the potential, which then refined the lowest. A second search tried more of the waters on each metal, and other ways of sharing them and their protons, at the minima and saddles of the likelier paths, and a third did so again at those that then seemed to decide the barrier. DFT converged those that seemed clearly lower, and ωB97M-V chose among them. B3LYP-D4 binds each of a metal's ligands about 10 kJ/mol more weakly than ωB97M-V. That, and its liking for H₃O⁺, were then allowed for in choosing those forms, the paths and the side wells. All structures are closed shells, so no path by way of radicals, or of the solid's own electrons and holes, was searched.", "structures_and_vibrations": "B3LYP-D4 in PySCF, in a C-PCM continuum of water with SMD's radii (but at least 2 Å for metals), then converged the lowest candidates, followed each saddle downhill to both its ends by relaxations in short steps, and gave the vibrations, by differences of its forces. Its basis is def2-SVP on H to F, and def2-TZVP on heavier atoms without the main groups' f functions, with diffuse functions on N, chalcogens and halogens. Every structure, vibration and energy here is from DFT or beyond. ", "energies": "Final energies are single points by PySCF, in the def2-TZVPD basis with density fitting, in SMD's continuum of water at 25 °C, with SMD18's radii for Br and I and at least 2 Å for each metal. Elements past Kr have def2's scalar-relativistic core potentials, and there is no other relativity, no spin–orbit coupling and no counterpoise correction. The second continuum is C-PCM, with 1.2 times the van der Waals radii (1.32 Å for H, and at least 2.4 Å for metals) and no surface tensions. The values in a vacuum are on the same structures. There most ions with two or more negative charges don't bind their last electrons, which only the basis holds in. CCSD(T) is a composite estimate of its basis limit in a vacuum, with ωB97M-V's solvation energy added: Hartree–Fock in quadruple zeta, MP2's correlation extrapolated from triple and quadruple zeta (both by PySCF), and Psi4's DLPNO-CCSD(T) less its local MP2 in triple zeta, with its normal cut-offs, but for a tight one on pairs and looser ones on triples. The bases are jun-cc-pV(n+d)Z for H, B to F and Al to Cl, cc-pwCVnZ for the d block, and aug-cc-pwCVnZ less its highest diffuse shell for the heavier p block, with core potentials from Cu on. The d block's outer cores and the heavier p block's d shells are correlated, and other cores are frozen. On 14 small reactions of ours, the local approximation was 0.014 eV (0.6% of their mean size) from canonical CCSD(T) on average, and at most 0.04 eV (3%), and bound every complex a little too weakly.", "charges_and_bond_orders": "Charges, Wiberg's bond orders (both in intrinsic atomic orbitals) and frontier levels are ωB97M-V's in SMD. Atoms are numbered by their lines in that point's own structure, and angles are in degrees.", "free_energies": "A free energy adds to each method's energy the zero-point and thermal terms of a rigid rotor and harmonic oscillator, with Grimme's free-rotor entropy for soft modes, at 1 mol/L. Each state is the lowest arrangement that was found for it, with no symmetry number or entropy of conformers, so values are for one bond. Changes of conformer and of hydrogen bonds, the moves of protons away from an intermediate's centre or within the reactants' and products' complexes, and a metal's uptake of water are all taken to be fast.", "barriers_and_rates": "The barrier is the largest rise in free energy along the path, from the separate reactants, their complex, or any intermediate that is reached before that rise's top. B3LYP-D4, with estimated thermal terms, judges which minima off the path are so reached. But where such a minimum seemed deep enough to raise the barrier, and its way in lay within about 30 kJ/mol of that top, ωB97M-V at 25 °C settles it for all methods. Every method's barrier is along the path that is lowest by ωB97M-V, which needn't be its own lowest. Rates are Eyring's, with no tunnelling or recrossing. The continuum is that of pure water at 25 °C at every temperature, which is a rough stand-in for a hot or concentrated bath, and its own entropy is counted in the energy. Bringing molecules together costs a gas's entropy here, so a barrier from the separate reactants probably grows too fast with temperature, by roughly 15 kJ/mol in 100 K, and these rates give no reliable activation energy."}, "known_errors": "These calculations missed their check against measurements, in every method. On 31 measured rates of molecules in water, ωB97M-V's barriers are 13 kJ/mol (17%) off on average, which is over a hundredfold in rate. It orders 49 of 53 clearly different pairs of molecules' rates rightly, but its differences are about as far off as the measured ones are large. Against 19 etch rates of Si, Ge and their compounds, each taken as one site's barrier, it's 27 kJ/mol (30%) off, and orders only 16 of 21 clear pairs rightly, so it doesn't predict selectivities. Its 22 activation energies are 30 kJ/mol (51%) too low on average. No molecule tested an oxidation, fluoride's attack on Si, or any bond of Si or Ge but Si–O, and nothing tested HfO₂, ZrO₂, a low-k film or any III–V compound but AlN. For metals, ωB97M-V's barriers are 15 kJ/mol (29%) too low on average for eight exchanges on dissolved Al and Ga. Against nine etch rates of metals' oxides they are 44 (54%) too low, and order only 8 of 14 clear pairs rightly. In our own tests, three new searches in place of the one, with an earlier and less thorough way of following them up, moved 102 barriers by 4 kJ/mol (6%) on average, 13 of them by over 10, and by at most 26. Converging and vibrating the structures again in a triple-zeta basis on every atom moved 21 smaller cases' barriers by 1.2 kJ/mol (1.4%) on average, and by at most 4. The forces leave out the grid's response. Adding it, on a finer grid, moved 34 structures' free energies by 0.3 kJ/mol on average (0.4% of a typical barrier), and by at most 3.", "separate_reactants": {"about": "The zero of every level is the cluster alone at 1 mol/L, and the etchant together with its waters at 1 mol/L, each in the continuum. That leaves out the coming together of Cl⁻ and H₃O⁺ from a dilute bath, whose free energy is +22 kJ/mol by ωB97M-V at 1 mol/L, from three waters round each. The cluster's form has OH(Ga) and OH(Ga)(Zn) in place of the named form's O(Ga)(Zn) and OH₂(Ga), since none was found that is clearly lower by ωB97M-V. Its metal has taken up no more water there, so the other levels include any that it then binds.", "cluster": {"centre": "Ga6", "centre's_charge": 1.37, "centre's_neighbours": [{"atoms": "Ga6–O5", "group": "OH(Zn), which leaves", "length_ang": 1.907, "bond_order": 0.54, "charge": -0.97, "hydrogen_bonds_accepted": 0}, {"atoms": "Ga6–O7", "group": "OH", "length_ang": 1.865, "bond_order": 0.61, "charge": -0.89, "hydrogen_bonds_accepted": 1, "angle_from_the_leaving_atom": 97}, {"atoms": "Ga6–O8", "group": "OH", "length_ang": 1.834, "bond_order": 0.72, "charge": -0.93, "hydrogen_bonds_accepted": 0, "angle_from_the_leaving_atom": 114}, {"atoms": "Ga6–O9", "group": "OH", "length_ang": 1.868, "bond_order": 0.61, "charge": -0.89, "hydrogen_bonds_accepted": 1, "angle_from_the_leaving_atom": 106}], "highest_filled_eV": -10.347, "lowest_empty_eV": 0.293}, "etchant_with_its_waters": {"molecules": "Cl⁻ + H₃O⁺ + 2 H₂O", "highest_filled_eV": -9.665}}, "mechanism": "binding first: the metal takes a new group, beside its waters or in place of one, and the bond breaks afterwards", "lowest_path_found": [{"point": "the reactants' complex", "molecules": "GaZnH₁₄O₉⁺ + Cl⁻ + H₂O", "free_energy_at_25_C_kJ_per_mol": {"ωB97M-V": -76.0, "PBE0-D3(BJ)": -60.8, "r²SCAN-D4": -69.5, "LC-ωPBE-D3(BJ)": -63.0, "ωB97M-V in C-PCM": -93.1}, "energy_without_thermal_terms_by_ωB97M-V_kJ_per_mol": -141.8, "centre": "Ga6", "centre's_charge": 1.36, "centre's_neighbours": [{"atoms": "Ga6–O5", "group": "OH(Zn), which leaves", "length_ang": 1.887, "bond_order": 0.56, "charge": -0.95, "hydrogen_bonds_accepted": 0}, {"atoms": "Ga6–O7", "group": "OH", "length_ang": 1.86, "bond_order": 0.63, "charge": -0.9, "hydrogen_bonds_accepted": 1, "angle_from_the_leaving_atom": 99}, {"atoms": "Ga6–O8", "group": "OH", "length_ang": 1.841, "bond_order": 0.71, "charge": -0.93, "hydrogen_bonds_accepted": 0, "angle_from_the_leaving_atom": 115}, {"atoms": "Ga6–O9", "group": "OH", "length_ang": 1.875, "bond_order": 0.58, "charge": -0.87, "hydrogen_bonds_accepted": 2, "angle_from_the_leaving_atom": 102}]}, {"point": "saddle 1", "what": "Between the two ends of its descents, Ga6–Cl10 forms.", "unstable_mode_per_cm": "38i", "that_mode_mostly_changes": ["Ga6–Cl10"], "free_energy_at_25_C_kJ_per_mol": {"ωB97M-V": -51.0, "PBE0-D3(BJ)": -31.4, "r²SCAN-D4": -42.1, "LC-ωPBE-D3(BJ)": -36.2, "ωB97M-V in C-PCM": -69.8}, "energy_without_thermal_terms_by_ωB97M-V_kJ_per_mol": -115.2, "centre": "Ga6", "centre's_charge": 1.29, "centre's_neighbours": [{"atoms": "Ga6–O5", "group": "OH(Zn), which leaves", "length_ang": 1.89, "bond_order": 0.57, "charge": -0.95, "hydrogen_bonds_accepted": 0}, {"atoms": "Ga6–O7", "group": "OH", "length_ang": 1.881, "bond_order": 0.56, "charge": -0.88, "hydrogen_bonds_accepted": 2, "angle_from_the_leaving_atom": 102}, {"atoms": "Ga6–O8", "group": "OH", "length_ang": 1.843, "bond_order": 0.69, "charge": -0.95, "hydrogen_bonds_accepted": 0, "angle_from_the_leaving_atom": 110}, {"atoms": "Ga6–O9", "group": "OH", "length_ang": 1.871, "bond_order": 0.6, "charge": -0.9, "hydrogen_bonds_accepted": 1, "angle_from_the_leaving_atom": 98}, {"atoms": "Ga6–Cl10", "group": "Cl", "length_ang": 3.335, "bond_order": 0.13, "charge": -0.83, "hydrogen_bonds_accepted": 2, "angle_from_the_leaving_atom": 169}]}, {"point": "intermediate 1", "what": "an intermediate with the bond whole, and a new group other than water on the metal", "molecules": "GaZnH₁₄O₉Cl + H₂O", "free_energy_at_25_C_kJ_per_mol": {"ωB97M-V": -61.5, "PBE0-D3(BJ)": -40.8, "r²SCAN-D4": -54.9, "LC-ωPBE-D3(BJ)": -45.3, "ωB97M-V in C-PCM": -78.4}, "energy_without_thermal_terms_by_ωB97M-V_kJ_per_mol": -122.8, "centre": "Ga6", "centre's_charge": 1.19, "centre's_neighbours": [{"atoms": "Ga6–O5", "group": "OH(Zn), which leaves", "length_ang": 1.963, "bond_order": 0.47, "charge": -0.98, "hydrogen_bonds_accepted": 0}, {"atoms": "Ga6–O7", "group": "OH", "length_ang": 1.905, "bond_order": 0.53, "charge": -0.86, "hydrogen_bonds_accepted": 2, "angle_from_the_leaving_atom": 92}, {"atoms": "Ga6–O8", "group": "OH", "length_ang": 1.866, "bond_order": 0.66, "charge": -0.95, "hydrogen_bonds_accepted": 0, "angle_from_the_leaving_atom": 95}, {"atoms": "Ga6–O9", "group": "OH", "length_ang": 1.886, "bond_order": 0.58, "charge": -0.89, "hydrogen_bonds_accepted": 1, "angle_from_the_leaving_atom": 90}, {"atoms": "Ga6–Cl10", "group": "Cl", "length_ang": 2.599, "bond_order": 0.45, "charge": -0.67, "hydrogen_bonds_accepted": 0, "angle_from_the_leaving_atom": 176}]}, {"point": "saddle 2", "what": "Between the two ends of its descents, Ga6–O5 breaks.", "unstable_mode_per_cm": "84i", "that_mode_mostly_changes": ["O5–Ga6"], "free_energy_at_25_C_kJ_per_mol": {"ωB97M-V": -24.3, "PBE0-D3(BJ)": -14.9, "r²SCAN-D4": -21.9, "LC-ωPBE-D3(BJ)": -15.4, "ωB97M-V in C-PCM": -37.1}, "energy_without_thermal_terms_by_ωB97M-V_kJ_per_mol": -86.6, "centre": "Ga6", "centre's_charge": 1.17, "centre's_neighbours": [{"atoms": "Ga6–O5", "group": "OH(Zn), which leaves", "length_ang": 2.868, "bond_order": 0.12, "charge": -1.02, "hydrogen_bonds_accepted": 2}, {"atoms": "Ga6–O7", "group": "OH", "length_ang": 1.875, "bond_order": 0.59, "charge": -0.88, "hydrogen_bonds_accepted": 1, "angle_from_the_leaving_atom": 78}, {"atoms": "Ga6–O8", "group": "OH", "length_ang": 1.87, "bond_order": 0.6, "charge": -0.89, "hydrogen_bonds_accepted": 1, "angle_from_the_leaving_atom": 78}, {"atoms": "Ga6–O9", "group": "OH", "length_ang": 1.846, "bond_order": 0.67, "charge": -0.95, "hydrogen_bonds_accepted": 0, "angle_from_the_leaving_atom": 72}, {"atoms": "Ga6–Cl10", "group": "Cl", "length_ang": 2.276, "bond_order": 0.74, "charge": -0.5, "hydrogen_bonds_accepted": 0, "angle_from_the_leaving_atom": 175}]}, {"point": "the products' complex", "molecules": "ZnH₉O₅⁺ + GaH₃O₃Cl⁻ + 2 H₂O", "free_energy_at_25_C_kJ_per_mol": {"ωB97M-V": -42.7, "PBE0-D3(BJ)": -39.9, "r²SCAN-D4": -42.0, "LC-ωPBE-D3(BJ)": -38.2, "ωB97M-V in C-PCM": -52.2}, "energy_without_thermal_terms_by_ωB97M-V_kJ_per_mol": -107.9, "centre": "Ga6", "centre's_charge": 1.22, "centre's_neighbours": [{"atoms": "Ga6–O5", "group": "OH₂(Zn), which leaves", "length_ang": 3.707, "bond_order": 0, "charge": -0.85, "hydrogen_bonds_accepted": 0}, {"atoms": "Ga6–O7", "group": "OH", "length_ang": 1.855, "bond_order": 0.63, "charge": -0.89, "hydrogen_bonds_accepted": 1}, {"atoms": "Ga6–O8", "group": "OH", "length_ang": 1.874, "bond_order": 0.57, "charge": -0.85, "hydrogen_bonds_accepted": 2}, {"atoms": "Ga6–O9", "group": "OH", "length_ang": 1.855, "bond_order": 0.63, "charge": -0.88, "hydrogen_bonds_accepted": 1}, {"atoms": "Ga6–Cl10", "group": "Cl", "length_ang": 2.228, "bond_order": 0.82, "charge": -0.44, "hydrogen_bonds_accepted": 0}]}], "barrier": {"at_25_C_kJ_per_mol": {"ωB97M-V": 51.7, "PBE0-D3(BJ)": 45.9, "r²SCAN-D4": 47.6, "LC-ωPBE-D3(BJ)": 47.6, "ωB97M-V in C-PCM": 56.0}, "range_over_the_methods_kJ_per_mol": 10.1, "that_range_as_percent_of_ωB97M-V's_barrier": 20, "by_ωB97M-V_it_runs": "from the reactants' complex to saddle 2", "its_parts_by_ωB97M-V_kJ_per_mol": {"energy_in_a_vacuum": 67.8, "the_continuum": -12.6, "zero_point_energy": -4.1, "thermal_enthalpy": -1.4, "minus_T_times_entropy": 2.0}, "the_same_rise_by_the_structures'_B3LYP-D4_kJ_per_mol": 47.8}, "rates": [{"celsius": 25, "barrier_by_ωB97M-V_kJ_per_mol": 51.7, "log10_of_the_rate_per_second_with_1_mol_per_L_of_etchant_with_its_parts_together": {"ωB97M-V": 3.7, "PBE0-D3(BJ)": 4.7, "r²SCAN-D4": 4.4, "LC-ωPBE-D3(BJ)": 4.5, "ωB97M-V in C-PCM": 3.0}}, {"celsius": 80, "barrier_by_ωB97M-V_kJ_per_mol": 52.3, "log10_of_the_rate_per_second_with_1_mol_per_L_of_etchant_with_its_parts_together": {"ωB97M-V": 5.1, "PBE0-D3(BJ)": 6.0, "r²SCAN-D4": 5.7, "LC-ωPBE-D3(BJ)": 5.7, "ωB97M-V in C-PCM": 4.5}}], "another_path": {"mechanism": "binding first: the metal takes a new group, beside its waters or in place of one, and the bond breaks afterwards", "points": ["the reactants' complex", "saddle 1", "intermediate 1", {"point": "saddle 3", "what": "Between the two ends of its descents, H18 moves from O4 to O13 and H21 moves from O13 to O5.", "unstable_mode_per_cm": "959i", "that_mode_mostly_changes": ["O13–H18", "O4–H18"], "free_energy_at_25_C_kJ_per_mol": {"ωB97M-V": -19.2, "PBE0-D3(BJ)": -9.6, "r²SCAN-D4": -27.7, "LC-ωPBE-D3(BJ)": -10.0, "ωB97M-V in C-PCM": -30.1}, "energy_without_thermal_terms_by_ωB97M-V_kJ_per_mol": -66.2, "centre": "Ga6", "centre's_charge": 1.18, "centre's_neighbours": [{"atoms": "Ga6–O5", "group": "OH₂(Zn), which leaves", "length_ang": 2.144, "bond_order": 0.29, "charge": -0.77, "hydrogen_bonds_accepted": 0}, {"atoms": "Ga6–O7", "group": "OH", "length_ang": 1.864, "bond_order": 0.66, "charge": -0.95, "hydrogen_bonds_accepted": 0, "angle_from_the_leaving_atom": 87}, {"atoms": "Ga6–O8", "group": "OH", "length_ang": 1.884, "bond_order": 0.58, "charge": -0.89, "hydrogen_bonds_accepted": 1, "angle_from_the_leaving_atom": 85}, {"atoms": "Ga6–O9", "group": "OH", "length_ang": 1.882, "bond_order": 0.58, "charge": -0.88, "hydrogen_bonds_accepted": 1, "angle_from_the_leaving_atom": 84}, {"atoms": "Ga6–Cl10", "group": "Cl", "length_ang": 2.411, "bond_order": 0.6, "charge": -0.58, "hydrogen_bonds_accepted": 0, "angle_from_the_leaving_atom": 177}], "other_changing_bonds": [{"atoms": "O4–H18", "length_ang": 1.197, "bond_order": 0.45}, {"atoms": "O5–H21", "length_ang": 1.096, "bond_order": 0.55}, {"atoms": "O13–H18", "length_ang": 1.23, "bond_order": 0.42}, {"atoms": "O13–H21", "length_ang": 1.369, "bond_order": 0.3}], "other_imaginary_modes_counted_as_real_per_cm": ["83i"]}, {"point": "intermediate 2", "what": "an intermediate with the bond whole, and a new group other than water on the metal", "molecules": "GaZnH₁₂O₈Cl + 2 H₂O", "free_energy_at_25_C_kJ_per_mol": {"ωB97M-V": -22.2, "PBE0-D3(BJ)": -11.5, "r²SCAN-D4": -21.0, "LC-ωPBE-D3(BJ)": -12.6, "ωB97M-V in C-PCM": -37.7}, "energy_without_thermal_terms_by_ωB97M-V_kJ_per_mol": -85.4, "centre": "Ga6", "centre's_charge": 1.18, "centre's_neighbours": [{"atoms": "Ga6–O5", "group": "OH₂(Zn), which leaves", "length_ang": 2.252, "bond_order": 0.24, "charge": -0.74, "hydrogen_bonds_accepted": 0}, {"atoms": "Ga6–O7", "group": "OH", "length_ang": 1.872, "bond_order": 0.62, "charge": -0.9, "hydrogen_bonds_accepted": 1, "angle_from_the_leaving_atom": 84}, {"atoms": "Ga6–O8", "group": "OH", "length_ang": 1.878, "bond_order": 0.59, "charge": -0.87, "hydrogen_bonds_accepted": 1, "angle_from_the_leaving_atom": 82}, {"atoms": "Ga6–O9", "group": "OH", "length_ang": 1.877, "bond_order": 0.59, "charge": -0.88, "hydrogen_bonds_accepted": 1, "angle_from_the_leaving_atom": 81}, {"atoms": "Ga6–Cl10", "group": "Cl", "length_ang": 2.352, "bond_order": 0.66, "charge": -0.54, "hydrogen_bonds_accepted": 0, "angle_from_the_leaving_atom": 177}]}, {"point": "saddle 4", "what": "Between the two ends of its descents, Ga6–O5 breaks.", "unstable_mode_per_cm": "37i", "that_mode_mostly_changes": ["O5–Ga6"], "free_energy_at_25_C_kJ_per_mol": {"ωB97M-V": -22.9, "PBE0-D3(BJ)": -12.7, "r²SCAN-D4": -19.9, "LC-ωPBE-D3(BJ)": -14.3, "ωB97M-V in C-PCM": -39.5}, "energy_without_thermal_terms_by_ωB97M-V_kJ_per_mol": -82.8, "note": "By ωB97M-V, with the thermal terms, it lies under a neighbouring minimum, and so is no barrier from that side.", "centre": "Ga6", "centre's_charge": 1.19, "centre's_neighbours": [{"atoms": "Ga6–O5", "group": "OH₂(Zn), which leaves", "length_ang": 2.707, "bond_order": 0.12, "charge": -0.78, "hydrogen_bonds_accepted": 0}, {"atoms": "Ga6–O7", "group": "OH", "length_ang": 1.861, "bond_order": 0.63, "charge": -0.9, "hydrogen_bonds_accepted": 1, "angle_from_the_leaving_atom": 77}, {"atoms": "Ga6–O8", "group": "OH", "length_ang": 1.867, "bond_order": 0.61, "charge": -0.87, "hydrogen_bonds_accepted": 1, "angle_from_the_leaving_atom": 76}, {"atoms": "Ga6–O9", "group": "OH", "length_ang": 1.865, "bond_order": 0.61, "charge": -0.88, "hydrogen_bonds_accepted": 1, "angle_from_the_leaving_atom": 75}, {"atoms": "Ga6–Cl10", "group": "Cl", "length_ang": 2.28, "bond_order": 0.74, "charge": -0.49, "hydrogen_bonds_accepted": 0, "angle_from_the_leaving_atom": 178}]}, "the products' complex"], "barrier_at_25_C_kJ_per_mol": {"ωB97M-V": 56.8, "PBE0-D3(BJ)": 51.2, "r²SCAN-D4": 49.6, "LC-ωPBE-D3(BJ)": 53.0, "ωB97M-V in C-PCM": 63.1}}, "net_reaction": {"about": "That bond's reaction with the neutral reagent, between separate molecules in the continuum with no explicit water, each at 1 mol/L but for water, which is pure. The form of [OH][Zn](<-[OH2])(<-[OH2])[O][Ga]([OH])([OH])<-[OH2] that is used has OH(Ga) and OH(Ga)(Zn) in place of the named form's O(Ga)(Zn) and OH₂(Ga), since none was found that is clearly lower by ωB97M-V. Against eight measured equilibria, ωB97M-V's net reactions are 28 kJ/mol (109%) too favourable for the four in which HF replaces a borate's OH, and 6 (47%) off on average for the rest.", "smiles": "Cl + [OH][Zn](<-[OH2])(<-[OH2])[O][Ga]([OH])([OH])<-[OH2] >> [OH][Ga]([OH])(<-[OH2])[Cl] + [OH][Zn]([OH])(<-[OH2])<-[OH2]", "free_energy_at_25_C_kJ_per_mol": {"ωB97M-V": -0.3, "PBE0-D3(BJ)": 2.3, "r²SCAN-D4": 6.6, "LC-ωPBE-D3(BJ)": 3.9, "CCSD(T)": -3.3, "ωB97M-V in C-PCM": 23.5}, "energy_without_thermal_terms_by_ωB97M-V_kJ_per_mol": 23.0}, "starts_in_the_search": 11628, "series": ["Ga(OH)₂(H₂O) bound to a metal through O, in which what changes is the group that leaves", "Ga(OH)₂(H₂O)–OZn(OH)(H₂O)₂ with each etchant"], "structures_ang": {"the separate cluster": ["O -1.766 -0.683 -3.042", "Zn -0.853 -0.131 -1.487", "O -1.655 1.372 -0.321", "O 0.998 0.694 -1.856", "O -0.300 -1.306 0.049", "Ga 0.773 -0.483 1.394", "O -0.470 0.799 1.933", "O 1.454 -1.656 2.628", "O 2.139 0.405 0.481", "H -2.630 -1.054 -2.815", "H -1.282 1.260 0.613", "H -2.621 1.342 -0.241", "H 1.544 0.648 -1.005", "H 0.982 1.625 -2.127", "H -0.065 1.530 2.424", "H 0.753 -2.093 3.135", "H 0.032 -2.173 -0.229", "H 2.968 -0.097 0.465"], "the reactants' complex": ["O -1.817 1.119 0.975", "Zn -0.465 -0.541 0.946", "O -0.099 -0.520 3.072", "O 0.855 -2.202 0.740", "O 1.098 0.800 0.666", "Ga 1.093 1.906 -0.863", "O -0.459 2.872 -0.519", "O 2.557 3.009 -1.027", "O 0.907 0.647 -2.240", "Cl -4.049 -0.400 -0.628", "O -2.162 -1.791 1.429", "O -0.960 -0.906 -1.123", "O 2.203 -1.643 -1.527", "H -1.415 1.840 0.410", "H -0.905 -0.636 3.601", "H 0.292 0.314 3.381", "H 1.412 -2.040 -0.074", "H 1.480 -2.280 1.477", "H -0.891 3.203 -1.320", "H 3.321 2.532 -1.384", "H 3.139 -1.444 -1.380", "H 0.957 1.008 -3.137", "H 1.946 0.350 0.793", "H -1.996 -2.725 1.223", "H -2.901 -1.518 0.830", "H -1.903 -0.671 -1.259", "H -0.412 -0.326 -1.712", "H 1.804 -0.792 -1.848", "H -2.631 0.837 0.499"], "saddle 1": ["O 0.670 1.661 0.252", "Zn 1.347 -0.355 -0.071", "O 1.194 0.042 -2.160", "O 2.272 -2.288 -0.323", "O -0.511 -1.288 -0.112", "Ga -2.007 -0.255 -0.627", "O -1.904 1.189 0.574", "O -3.548 -1.260 -0.525", "O -1.428 0.222 -2.341", "Cl -4.622 1.792 -0.924", "O 3.379 0.380 -0.115", "O -0.945 0.272 2.927", "O 1.458 -0.515 2.041", "H 0.843 2.218 -0.523", "H 1.485 -0.705 -2.705", "H 0.210 0.152 -2.348", "H 1.715 -2.923 -0.802", "H 3.118 -2.274 -0.799", "H -2.693 1.742 0.412", "H -4.273 -0.615 -0.622", "H 0.582 -0.232 2.432", "H -1.836 1.042 -2.654", "H -0.663 -1.760 0.720", "H 3.534 1.025 -0.824", "H 3.631 0.839 0.703", "H -1.379 0.662 2.122", "H -0.907 0.992 3.574", "H 1.601 -1.426 2.343", "H -0.323 1.667 0.373"], "intermediate 1": ["O 0.897 1.569 0.585", "Zn 1.167 -0.550 0.296", "O 1.830 -0.241 -1.701", "O 1.848 -2.625 0.187", "O -0.696 -0.966 -0.412", "Ga -1.769 0.360 -1.383", "O -1.666 1.604 0.055", "O -3.275 -0.732 -1.531", "O -0.451 0.434 -2.729", "Cl -3.046 2.215 -2.681", "O -1.787 0.474 2.483", "O 0.497 -0.913 2.293", "O 3.191 -0.193 1.000", "H 1.390 2.082 -0.073", "H 1.008 0.090 -2.192", "H 2.493 0.462 -1.777", "H 1.189 -3.250 0.529", "H 2.000 -2.902 -0.731", "H -2.142 2.418 -0.167", "H -3.965 -0.236 -1.996", "H 3.254 0.525 1.651", "H -0.606 1.188 -3.315", "H -1.224 -1.394 0.276", "H -2.568 -0.097 2.530", "H -1.831 0.910 1.587", "H -0.360 -0.417 2.434", "H 1.110 -0.582 2.967", "H 3.589 -0.966 1.432", "H -0.075 1.734 0.385"], "saddle 2": ["O -1.418 -0.684 -1.063", "Zn -0.035 -1.275 0.432", "O 1.102 -2.544 1.783", "O -1.690 -1.914 1.532", "O 0.676 0.490 0.836", "Ga 1.722 1.538 -1.620", "O 2.631 -0.097 -1.493", "O -0.087 1.325 -2.042", "O 2.055 2.770 -0.285", "Cl 2.630 2.504 -3.470", "O -1.328 2.061 1.417", "O 1.121 -2.139 -1.060", "O -3.209 0.203 0.940", "H -2.220 -0.323 -0.636", "H 2.051 -2.552 1.579", "H 1.045 -2.287 2.718", "H -2.380 -1.200 1.477", "H -1.516 -2.059 2.476", "H 3.275 -0.195 -2.210", "H -0.247 1.488 -2.984", "H -4.106 0.457 1.201", "H 1.635 2.399 0.509", "H 1.352 0.432 1.525", "H -1.319 2.758 0.745", "H -0.523 1.481 1.207", "H 1.751 -1.381 -1.316", "H 0.601 -2.332 -1.855", "H -2.612 0.974 1.154", "H -0.956 0.103 -1.496"], "the products' complex": ["O -1.088 -1.730 0.437", "Zn -1.250 0.323 0.592", "O -0.014 1.571 -0.551", "O -2.467 1.239 1.795", "O 0.288 0.174 2.084", "Ga 2.428 -1.085 -0.669", "O 2.663 -0.116 0.895", "O 1.504 -0.074 -1.948", "O 1.343 -2.489 -0.128", "Cl 4.360 -1.786 -1.528", "O -0.839 -0.979 -2.954", "O -2.497 0.157 -1.177", "O -0.687 2.494 3.270", "H -1.658 -2.103 -0.253", "H 0.580 2.076 0.027", "H 0.591 1.017 -1.131", "H -3.144 1.736 1.315", "H -1.463 2.106 2.757", "H 3.128 0.720 0.743", "H 2.079 0.338 -2.611", "H 0.221 0.999 2.614", "H 1.305 -3.206 -0.779", "H 1.203 0.137 1.687", "H -0.862 -1.945 -2.882", "H 0.056 -0.713 -2.615", "H -2.765 1.023 -1.521", "H -1.934 -0.256 -1.892", "H -0.929 2.417 4.205", "H -0.151 -2.045 0.216"], "saddle 3": ["O -1.365 -1.531 -0.310", "Zn -1.248 0.579 -0.208", "O -0.437 0.657 -2.139", "O -2.009 0.583 1.685", "O 0.844 0.397 0.598", "Ga 2.288 -0.956 -0.227", "O 3.476 -0.315 1.058", "O 2.043 0.034 -1.812", "O 1.039 -2.283 0.239", "Cl 3.824 -2.519 -1.232", "O -0.972 2.745 -0.157", "O -3.201 0.856 -1.114", "O 0.017 0.027 2.877", "H -0.443 -1.904 -0.096", "H 0.545 0.391 -2.089", "H -0.855 0.015 -2.732", "H -2.315 1.458 1.965", "H -1.069 0.295 2.367", "H 4.335 -0.747 0.943", "H 2.512 -0.380 -2.550", "H 0.594 0.192 1.645", "H 1.321 -3.145 -0.100", "H 1.220 1.292 0.589", "H -0.379 3.062 -0.857", "H -0.582 3.067 0.672", "H -3.316 0.376 -1.950", "H -3.927 0.550 -0.546", "H 0.017 -0.914 3.106", "H -1.956 -1.880 0.374"], "intermediate 2": ["O -1.573 -1.645 -0.241", "Zn -1.635 0.404 -0.247", "O -0.693 1.188 -1.867", "O -2.283 1.228 1.373", "O 0.454 0.364 0.628", "Ga 2.006 -0.989 -0.284", "O 3.170 -0.100 0.882", "O 1.547 -0.034 -1.835", "O 0.839 -2.300 0.380", "Cl 3.548 -2.461 -1.276", "O 2.212 2.414 0.835", "O -3.469 0.308 -1.426", "O -0.633 0.061 3.051", "H -1.815 -2.041 -1.093", "H 0.209 0.708 -1.952", "H -1.166 1.050 -2.703", "H -3.247 1.171 1.439", "H -1.394 0.477 2.538", "H 4.087 -0.364 0.716", "H 1.916 -0.434 -2.636", "H 0.244 0.146 1.578", "H 1.129 -3.185 0.115", "H 0.884 1.257 0.662", "H 2.428 2.858 0.001", "H 2.771 1.592 0.847", "H -4.236 -0.009 -0.921", "H -3.746 1.164 -1.793", "H -0.916 -0.845 3.247", "H -0.637 -1.984 -0.019"], "saddle 4": ["O -1.507 -1.631 -0.211", "Zn -1.603 0.424 -0.164", "O -0.639 1.269 -1.758", "O -2.441 1.255 1.370", "O 0.347 0.408 0.772", "Ga 2.197 -1.138 -0.459", "O 3.187 -0.210 0.815", "O 1.587 -0.017 -1.822", "O 0.942 -2.338 0.221", "Cl 3.706 -2.488 -1.509", "O 2.297 2.324 0.727", "O -3.385 0.261 -1.461", "O -0.857 0.274 3.233", "H -1.813 -2.021 -1.044", "H 0.248 0.774 -1.852", "H -1.106 1.164 -2.601", "H -3.400 1.125 1.371", "H -1.583 0.622 2.628", "H 4.130 -0.415 0.734", "H 1.858 -0.334 -2.696", "H 0.150 0.270 1.729", "H 1.150 -3.248 -0.041", "H 0.871 1.244 0.729", "H 2.452 2.697 -0.154", "H 2.793 1.462 0.735", "H -4.090 -0.272 -1.057", "H -3.799 1.119 -1.647", "H -1.136 -0.618 3.485", "H -0.555 -1.960 -0.070"]}, "run_times": ["search by a learned potential (OrbMol-v2) plus a model of solvation (29 atoms): 529 s on 32 vCPUs (AMD EPYC).", "convergence of saddles, with the descents to their ends, by B3LYP-D4 in C-PCM water, in PySCF, 10 runs (29 atoms): 648 to 1,719 s each on 16 vCPUs (AMD EPYC, Intel Xeon).", "relaxation of the lowest candidates by B3LYP-D4 in C-PCM water, in PySCF, 8 runs (29 atoms): 240 to 874 s each on 16 vCPUs (AMD EPYC, Intel Xeon).", "search by a learned potential (OrbMol-v2) plus a model of solvation, 9 runs (11 to 29 atoms): 84 to 1,113 s each on 16 vCPUs (AMD EPYC, Intel Xeon).", "vibrations by B3LYP-D4 in C-PCM water, in PySCF, 9 runs (29 atoms): 813 to 1,768 s each on 32 vCPUs (AMD EPYC, Intel Xeon).", "def2-TZVPD single points in PySCF, in four functionals in SMD water, and in ωB97M-V also in C-PCM and a vacuum, 18 runs (29 atoms): 685 to 1,206 s each on 8 vCPUs (AMD EPYC, Intel Xeon).", "relaxation of the lowest candidates by B3LYP-D4 in C-PCM water, in PySCF (18 atoms): 276 s on 8 vCPUs (AMD EPYC).", "vibrations by B3LYP-D4 in C-PCM water, in PySCF (18 atoms): 367 s on 16 vCPUs (AMD EPYC).", "relaxation of the lowest candidates by B3LYP-D4 in C-PCM water, in PySCF, 4 runs (2 to 11 atoms): 16 to 324 s each on 4 vCPUs (AMD EPYC).", "vibrations by B3LYP-D4 in C-PCM water, in PySCF, 4 runs (2 to 11 atoms): 7 to 200 s each on 4 vCPUs (AMD EPYC).", "search by a learned potential (OrbMol-v2) plus a model of solvation, 2 runs (2 to 9 atoms): 9 to 285 s each on 4 vCPUs (AMD EPYC).", "def2-TZVPD single points in PySCF, in four functionals in SMD water, and in ωB97M-V also in C-PCM and a vacuum, 5 runs (2 to 18 atoms): 9 to 334 s each on 4 vCPUs (AMD EPYC)."]}